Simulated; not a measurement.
{"formula": "Cs4V2S7", "space_group": "C2/m", "property": "refractive index and optical absorption", "method": {"name": "r²SCAN+rVV10 by independent particles, moved to HSE06's gap, without excitons, local fields, phonons or spin–orbit coupling", "program": "dft", "known_error": "In our tests on 54 crystals with direct gaps over 1.2 eV, it missed the refractive index measured below the gap by 3% on average, while Abbe numbers were about a quarter too high, and absorption near the edge was often only half the measured."}, "notes": ["The onsets share the error of HSE06's gap. We have no test on such crystals, and in our tests on other compounds of early transition metals HSE06 was usually wider than the measured gap, mostly an edge of absorption, by 0.4 to 1.0 eV.", "The remaining notes are on the crystal's structure and ground state.", "The gap in r²SCAN+rVV10 is typically 20 to 30% too narrow, by our tests."], "values": {"refractive_index_at_long_wavelengths": 2.28, "electronic_permittivity": 5.21, "refractive_index_at_589_nm": 3.02, "refractive_index_at_589_nm_by_polarisation": {"at 17° from a": 2.63, "along b": 2.86, "at 35° from c": 3.5}, "birefringence_at_long_wavelengths": 0.058, "birefringence_at_589_nm": 0.874, "abbe_number": null, "onset_of_direct_absorption_at_1_per_μm_eV": 2.08, "onset_above_band_gap_eV": 0.03, "onset_of_direct_absorption_at_10_per_μm_eV": 2.27, "direct_absorption_at_589_nm_per_μm": 2.2, "efficiency_of_an_ideal_solar_cell_0.5_μm_thick_by_direct_absorption_percent": 20.9}, "structure": {"cell": {"a": 12.981, "b": 7.484, "c": 9.239, "beta": 107.59}, "sites": [["Cs", "2a", 0, 0, 0], ["Cs", "2c", 0, 0, 0.5], ["Cs", "4i", 0.3415, 0, 0.2746], ["V", "4i", 0.3574, 0, 0.7934], ["S", "2b", 0, 0.5, 0], ["S", "4i", 0.212, 0, 0.8534], ["S", "8j", 0.1319, 0.2706, 0.3334]], "relaxed_in": "r²SCAN+rVV10", "starting_structure": "a calculated one, made by putting other elements into a structure from the Materials Project or the Crystallography Open Database and relaxing it with the learned potential PET-OMat"}, "ground_state": {"method": "r²SCAN+rVV10", "program": "dft", "energy_above_hull_meV_per_atom": 41, "magnetic_order": "none"}, "notes_on_the_results": {"notes": ["Every transition is moved up by 0.64 eV, which makes the least direct gap 2.05 eV, as in HSE06. That is also its band gap.", "The transition across r²SCAN+rVV10's least direct gap, at Γ, is weak: its Kane energy 2|p|²/m is 0.18 eV, as a mean over polarisations. The first transition at that point whose mean Kane energy is 1 eV or more lies 0.31 eV higher.", "Some polarisation reaches 1 per μm at 2.07 eV, and at 2.33 eV all of them do, a spread of 0.26 eV. The first polarisation lies nearly perpendicular to the ab plane and the last at 15° from a, 80° apart.", "Up to 9 eV, the mean ε₂, smoothed by 0.1 eV, has peaks of 6.7 at 2.5 eV, 4.6 at 4.0 eV, 4.2 at 5.1 eV and 5.9 at 6.4 eV.", "Light of 589 nm lies above the direct gap, so the index there is the real part of a complex one, which we haven't tested and which can change fast with the wavelength. The mean index doesn't rise from 656 nm to 486, where it is 2.67 and 2.57, so it has no Abbe number.", "Sunlight (AM1.5G) offers 13.6 mA/cm² above the band gap of 2.05 eV, of which a film 500 nm thick on a mirror, with no reflection at its front, absorbs 13.0. With only the radiative loss of a perfect absorber with that gap, a film's efficiency would be 20.9%."]}, "run_times": {"this_property": ["HSE06 single point with band energies (13 atoms, 36 k-points, bands at 4 k-points): 26 s on 16 vCPUs (Intel Xeon).", "r²SCAN+rVV10 single point with independent-particle optics (13 atoms, 45 k-points, 136 bands, k·p interpolation between the k-points): 59 s on 4 vCPUs (Intel Xeon).", "r²SCAN+rVV10 single point with independent-particle optics (13 atoms, 45 k-points, 1 k-point for the optics, 32 empty bands): 32 s on 4 vCPUs (Intel Xeon).", "Together these used 13 vCPU-minutes."]}}